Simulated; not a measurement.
{"formula": "Y2SnTe", "space_group": "R-3m", "property": "orbital make-up of the electronic states", "method": {"name": "r²SCAN+rVV10, with Löwdin's projections of the states", "program": "our DFT code", "known_error": "In our tests on 61 crystals, our DFT code and VASP agreed within 0.05 eV on a centre and 1 point on a share nine times in ten, but another choice of orbitals often changes a share by 10 to 60% of itself, and typically moves a centre by 0.1 eV, or by 0.3 for an early metal's d and 0.7 for a metal's p."}, "notes": ["Our DFT code projects the states on free atoms' orbitals, made orthogonal by Löwdin's method, and our own script averages over energy, so counts and shares are approximate.", "A shell's centre is the mean energy of the middle 80% of its filled states, over all its element's atoms, and its marks are the means around their 10% and 90% points. Its count includes its share of the bonds, so a formally empty shell has one too.", "Energies are from the Fermi level, and states are counted down to −17 eV. A shell may have gaps between its marks, so its centre is a mean and needn't be a level. Weight in a distant band can pull a mark far out, and the centre too.", "Densities of states are of both spins, and are converged to about 5%, except beside narrow peaks and in dips. Those at the Fermi level are averaged over about 0.1 eV, so beside a steep edge they take in its tail.", "The rest of the states lies in shells that aren't named, such as most elements' outer s, or in no orbital, as between the atoms. Most metals' empty p shells aren't projected on, so their neighbours' counts and shares take in part of that weight.", "The d shell of Y is wide enough to take in part of the neighbours' states, so its weight in the filled states and at the Fermi level can be too high.", "These states are calculated without spin–orbit coupling, which would split Sn 5p and Te 5p."], "structure": {"cell": {"a": 4.374, "c": 21.61}, "sites": [["Y", "6c", 0, 0, 0.2549], ["Sn", "3a", 0, 0, 0], ["Te", "3b", 0, 0, 0.5]], "relaxed_in": "r²SCAN+rVV10", "starting_structure": "a calculated one from the Alexandria database"}, "values": {"filled_shells": {"Y 4d": {"electrons_per_atom": 2.0, "centre_eV": -2.37, "lower_mark_eV": null, "upper_mark_eV": -0.5}, "Sn 5s": {"electrons_per_atom": 1.4, "centre_eV": -7.04, "lower_mark_eV": -7.6, "upper_mark_eV": -5.8}, "Sn 5p": {"electrons_per_atom": 3.3, "centre_eV": -1.41, "lower_mark_eV": -3.0, "upper_mark_eV": -0.5}, "Te 5s": {"electrons_per_atom": 1.7, "centre_eV": -12.05, "lower_mark_eV": -12.3, "upper_mark_eV": -11.6}, "Te 5p": {"electrons_per_atom": 4.6, "centre_eV": -3.72, "lower_mark_eV": -4.7, "upper_mark_eV": -2.4}}, "states_at_the_fermi_level_per_eV_per_atom": 0.16, "mean_states_per_eV_per_atom_in_ranges_from_the_fermi_level": {"−1.5 to 0 eV": 0.67, "−0.3 to 0 eV": 0.19, "0 to 0.3 eV": 0.16, "0 to 1.5 eV": 0.32}, "shares_at_the_fermi_level_percent": {"Y 4d": 62, "Sn 5p": 27, "Te 5p": 8, "the rest": 3}, "states_at_the_fermi_level_per_eV_per_atom_of_its_element": {"Y 4d": 0.2, "Sn 5s": 0.001, "Sn 5p": 0.17, "Te 5s": 0.001, "Te 5p": 0.053}}, "ground_state": {"method": "r²SCAN+rVV10", "program": "our DFT code", "energy_above_hull_meV_per_atom": 12, "magnetic_order": "none"}, "notes_on_the_results": {"notes": ["Part of Y 4d lies far down, among the s bands, which pull its lower mark down to −7.1 eV, so that isn't given as a value.", "Within 1.5 eV of the Fermi level the density of states, per eV and atom and averaged over about 0.1 eV, is highest (1.03) at −1.20 eV. It stays above half of that from −1.78 to −0.43 eV, which reaches beyond those 1.5 eV. Within 1.5 eV of the Fermi level it is lowest (0.15) at +0.05 eV.", "The remaining notes are on the crystal's structure and ground state.", "The crystal lies 12 meV per atom above another structure of this formula, one from Alexandria in space group I4_1/amd."]}, "run_times": {"this_property": ["Our DFT code, r²SCAN+rVV10 single point with density of states (4 atoms, 10×10×10 k-mesh, 18×18×18 k-mesh for the density of states): 16 s on 16 vCPUs (AMD EPYC)."]}}